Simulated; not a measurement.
{"formula": "Nb4AlC2", "space_group": "Cmcm", "property": "electric field gradients and quadrupole couplings", "method": {"name": "r²SCAN", "program": "dft", "known_error": "In our tests on 74 crystals, 83 quadrupole couplings of various elements lay typically 10% from the measured ones, and within 25% four times in five, though small ones can be far off."}, "notes": ["The gradients are for atoms at rest. Vzz is the tensor's principal value of largest size. A coupling is the size of eQVzz/h, for the isotope's tabulated quadrupole moment Q (Stone, IAEA, INDC(NDS)-0833, 2021). A site's number counts its element's sites in the structure's order."], "caution": "Some of these results are doubtful; see the notes after them.", "values": {"sites": {"Nb1": {"Vzz_1e21_V_per_m2": 8.38, "asymmetry": 0.49, "isotope": "93Nb", "quadrupole_coupling_size_MHz": 64.8, "highest_NQR_line_MHz": 10.6}, "Nb2": {"Vzz_1e21_V_per_m2": 8.65, "asymmetry": 0.59, "isotope": "93Nb", "quadrupole_coupling_size_MHz": 66.9, "highest_NQR_line_MHz": 10.8}, "Nb3": {"Vzz_1e21_V_per_m2": -6.17, "asymmetry": 0.79, "isotope": "93Nb", "quadrupole_coupling_size_MHz": 47.7, "highest_NQR_line_MHz": 7.54}, "Al": {"Vzz_1e21_V_per_m2": -0.38, "asymmetry": 0.27, "Vzz_axis": "along b", "isotope": "27Al", "quadrupole_coupling_size_MHz": 1.36, "highest_NQR_line_MHz": 0.402}, "C": {"Vzz_1e21_V_per_m2": -0.62, "asymmetry": 0.11}}}, "structure": {"cell": {"a": 3.286, "b": 10.588, "c": 11.298}, "sites": [["Nb", "4a", 0, 0, 0], ["Nb", "4c", 0, 0.4147, 0.25], ["Nb", "8f", 0, 0.2628, 0.6071], ["Al", "4c", 0, 0.1069, 0.25], ["C", "8f", 0, 0.3638, 0.0608]], "relaxed_in": "r²SCAN", "starting_structure": "a calculated one from the Alexandria database"}, "ground_state": {"method": "r²SCAN", "program": "dft", "energy_above_hull_meV_per_atom": 46, "magnetic_order": "none"}, "notes_on_the_results": {"notes": ["At Al, a coarser mesh of k-points changes the gradient by 5%.", "By Löwdin's projections, Al's p orbital along the axis of Vzz holds 0.80 electrons, and the two across it 0.80 each on average. These counts move charge from anions to cations, so they compare only between sites with like neighbours, and to about 0.03 electron. In our tests an imbalance of under 0.2 electron followed the gradient poorly.", "At Nb1, Nb2, Nb3 and C, a coarser mesh of k-points may change the gradient by up to a quarter, or by 0.04 × 10²¹ V/m² where it is small."]}, "run_times": {"this_property": ["r²SCAN single point with electric field gradients, 2 runs (14 atoms): 9 s (450 k-points) and 13 s (960 k-points) on 16 vCPUs (AMD EPYC).", "r²SCAN single point (14 atoms, 450 k-points): 10 s on 16 vCPUs (AMD EPYC).", "Together these used 8.5 vCPU-minutes."]}}